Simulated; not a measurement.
{"formula": "Mg2Rh", "space_group": "Cmcm", "property": "relaxed structure and formation energy", "method": {"name": "r²SCAN", "program": "dft", "known_error": "On alloys and other crystals with few anions or none in our tests, it missed measured formation enthalpies by 0.05 eV per atom and volumes by 1.5% on average. Its competing phases and elements may have used any of our builds. Put on one zero, their energies agreed within 0.13 meV per atom in nine of ten, but about one magnetic run in fifty ended in another state."}, "notes": ["A learned potential took the relaxation's first steps, and DFT finished it. No distortion of lower symmetry was looked for, except any that an order of spins or orbitals brings, so the crystal may be unstable against one.", "The hull is built from a list of measured and predicted phases of these elements, in the same method. Most of those were relaxed by a learned potential and then loosely by DFT, which in a few left the potential's cell as it was.", "In our tests the cohesive energies of 22 transition metals missed by 0.4 eV per atom on average, and a compound carries its elements' errors in proportion.", "The states at the Fermi level are averaged over about 0.1 eV.", "A label such as Mg1 counts that element's sites, in the structure's order.", "The formation energy is relative to hcp Mg and fcc Rh."], "values": {"formation_energy_eV_per_atom": -0.397, "energy_above_hull_meV_per_atom": 31, "cohesive_energy_eV_per_atom": 3.35, "band_gap_eV": 0.0, "states_at_fermi_level_per_eV_per_atom": 0.28, "unenhanced_sommerfeld_coefficient_mJ_per_K2_per_mol_of_atoms": 0.66, "density_g_per_cm3": 5.15, "volume_Å3_per_atom": 16.29, "magnetic_order": "none", "dimensions_of_bonding": 3, "is_polar": false, "nearest_neighbours_Å": {"Mg–Rh": 2.65}, "neighbours": {"Mg1": "6 Rh (2 at 2.75 and 4 at 2.80 Å) and 6 Mg (2 at 2.83, 2 at 2.93 and 2 at 3.21 Å)", "Mg2": "4 Rh (2 at 2.65 and 2 at 2.97 Å) and 8 Mg (4 at 2.76, 2 at 2.93 and 2 at 3.21 Å)", "Rh": "10 Mg at 2.65 to 2.97 Å"}, "shortest_distances_of_other_pairs_Å": {"Rh–Rh": 3.21}, "lowest_mixture_of_other_formulas": [{"formula": "Mg5Rh2", "space_group": "P6_3/mmc", "share_of_atoms": 0.583, "formation_energy_eV_per_atom": -0.37, "structure_is_from": "the Materials Project"}, {"formula": "Mg3Rh2", "space_group": "I4/mmm", "share_of_atoms": 0.417, "formation_energy_eV_per_atom": -0.446, "structure_is_by_analogy": true}], "energy_above_that_mixture_meV_per_atom": 5}, "structure": {"cell": {"a": 3.207, "b": 13.604, "c": 4.482}, "sites": [["Mg", "4c", 0, 0.0635, 0.25], ["Mg", "4c", 0, 0.7439, 0.25], ["Rh", "4c", 0, 0.399, 0.25]], "relaxed_in": "r²SCAN", "before_relaxation": {"source": "a calculated one from the Alexandria database", "space_group": "Cmcm", "cell": {"a": 3.205, "b": 13.821, "c": 4.507}, "sites": [["Mg", "4c", 0, 0.0624, 0.25], ["Mg", "4c", 0, 0.7416, 0.25], ["Rh", "4c", 0, 0.3971, 0.25]]}}, "notes_on_the_results": {"notes": ["The crystal lies 31 meV per atom above another structure of this formula, one from the Materials Project in space group I4/mmm. That structure has a formation energy of −0.429 eV per atom and 16.8 Å³ per atom, and is listed with 3 atoms in its primitive cell. On its own mesh of k-points, that structure's gap is zero in r²SCAN. The Materials Project or the COD lists a sample in that space group.", "No lower state came from starting with parallel spins."]}, "run_times": {"relaxation_and_ground_state": ["The learned potential PET-MAD, first guess at the structure, which DFT may not use (6 atoms): 9 s on 4 vCPUs (AMD EPYC).", "r²SCAN single point, 5 runs (6 atoms): from 8 s (360 k-points, light settings) to 14 s (360 k-points, spin-polarised, light settings) on 4 vCPUs (AMD EPYC), summing to 58 s.", "r²SCAN relaxation (6 atoms, 450 k-points, 6 steps): 15 s on 4 vCPUs (AMD EPYC).", "r²SCAN single point with band energies (6 atoms, 450 k-points, bands at 375 k-points): 7 s on 16 vCPUs (AMD EPYC).", "Together these used 7.3 vCPU-minutes."]}}